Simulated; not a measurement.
{"formula": "Ru", "space_group": "P6_3/mmc", "property": "the elastic constants, and the bulk, shear and Young's moduli", "method": {"name": "small strains, starting from the crystal as relaxed in LDA", "program": "our DFT code", "run_in": "LDA", "as_run": ["Our DFT code strained the relaxed crystal, in LDA."], "in_general": "The cell is strained slightly along each independent direction, its atoms are relaxed, and the elastic constants are read from the stresses, in the ground state's own method and magnetic order. The moduli are Hill's means for a dense polycrystal at 0 K. They say how a perfect crystal gives at first, and nothing of when it yields or breaks. Our DFT code, VASP or ABINIT gives the forces and stresses, and our own scripts fit the constants to them. Outside our DFT code they also relax the atoms, and they correct VASP's stress for its cutoff."}, "notes": ["Our DFT code strained the relaxed crystal, in LDA."], "values": {"bulk_modulus_in_GPa": 369, "shear_modulus_in_GPa": 225, "Young's_modulus_in_GPa": 561}, "structure": {"cell": {"a": 2.675, "c": 4.223}, "sites": [["Ru", "2c", "1/3", "2/3", 0.25]], "relaxed_in": "LDA", "starting_structure": "a measured one from the Crystallography Open Database"}, "notes_on_the_results": {"notes": ["Elastic constants in GPa (atoms relaxed under strains of about 2%, x along a and y in the plane of a and b): C₁₁ = 661, C₁₂ = 219, C₁₃ = 206, C₃₃ = 744, C₄₄ = 214.", "A polycrystal, by Hill's mean: bulk modulus 369 GPa, shear modulus 225 GPa, Young's modulus 561 GPa, Poisson's ratio 0.25."]}, "run_times": {"this_calculation": ["Our DFT code, LDA relaxation in a fixed cell for the elastic constants, 2 runs (2 atoms, 17,100 k-points, 1 step): 3 s each on 4 vCPUs (AMD EPYC).", "Our DFT code, LDA relaxation in a fixed cell for the elastic constants, 2 runs (2 atoms, 17,100 k-points, 3 steps): 14 to 46 s each on 16 vCPUs (AMD EPYC).", "Together these used 16 vCPU-minutes."]}}